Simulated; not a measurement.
{"formula": "V2C", "space_group": "Pbcn", "property": "lattice thermal conductivity", "of": {"temperature_K": 300}, "method": {"name": "the phonons' Boltzmann equation with three-phonon, four-phonon and isotope scattering but none by electrons, and wave-like tunnelling between branches, on forces from r²SCAN", "program": "The DFT code, phono3py 4.13 and FourPhonon 1.3, with our own scripts for the force constants", "known_error": "In our test on six metals, against the lattice's part in published calculations that have the electrons' scattering, three came within 15% and three were about 2 to 4 times too high, and four carbides and nitrides that we checked for their high values were 4 to 9 times too high."}, "notes": ["The conductivity is a mean over directions, for the perfect lattice as it is at 0 K, whether or not that survives to this temperature.", "The force constants were fitted to the forces in 118 randomly displaced supercells, without the long-range forces of Born charges, which need a gap.", "In r²SCAN the crystal has no gap, or one of under 0.1 eV. Heat that electrons carry, which is most of a good metal's, is left out, and so is their scattering of phonons. In our test, InAs, InSb and black phosphorus, whose calculated gaps are under 0.1 eV, came within 13% of their measured conductivities. Cu, TiC and θ-TaN came within 15% of the lattice's part in published calculations that have that scattering, but W was 4 times as high. Al was about 2 to 3.5 times as high as published even without it. TiN, HfN, TaC and NbC, which were checked for their high values, were 4 to 9 times as high as published lattice parts.", "The strongest bonds set the cubic forces' share, which says little of a loosely held atom.", "The carriers' medians are weighted by the heat that each mode carries, and that of the free path needn't be the product of the other two. These medians follow whichever modes still carry the heat, so more scattering can raise them.", "Branches are counted from the lowest at each wavevector.", "The phonons' mesh has 891 wavevectors, and a listed mode's share of the heat is that of all its equivalent wavevectors together. The modes nearest Γ also stand for the longer waves that the mesh misses, so their shares, and those of the lowest frequencies, depend on the mesh.", "The grains' walls are taken to scatter every phonon. The values by axis within one grain have the bulk crystal's tunnelling.", "The heat capacity and the diffusivity too are the vibrations' alone.", "The supercells' electrons are smeared by 0.2 eV, which weakens any anomaly that comes from the Fermi surface.", "Wavevectors q are in the reciprocal axes of the conventional cell.", "The remaining notes are on the crystal's structure and ground state.", "A real form can lie above another if it is made at high pressure or temperature. DFT can also misrank two forms, as r²SCAN puts rutile above anatase, and hcp Co above bcc."], "caution": "Some of these results are doubtful; see the notes after them.", "structure": {"cell": {"a": 4.511, "b": 5.738, "c": 5.002}, "sites": [["V", "8d", 0.2427, 0.1169, 0.0758], ["C", "4c", 0, 0.3746, 0.25]], "relaxed_in": "r²SCAN", "starting_structure": "a measured one from the Crystallography Open Database"}, "values": {"conductivity_W_per_m_K": 52, "conductivity_by_axis_W_per_m_K": {"a": 52, "b": 46, "c": 58}, "isotopically_pure_conductivity_W_per_m_K": 52, "conductivity_in_100_nm_grains_W_per_m_K": 27, "conductivity_by_axis_within_one_100_nm_grain_W_per_m_K": {"a": 27, "b": 23, "c": 31}, "frequency_below_which_heat_is_carried_in_100_nm_grains_cm-1": {"50%": 171, "90%": 274}, "percent_of_heat_by_the_lowest_three_branches_in_100_nm_grains": 48, "lattice_thermal_diffusivity_mm2_per_s": 19, "isochoric_heat_capacity_MJ_per_m3_K": 2.82, "heat_carriers": {"median_free_path_nm": 83, "median_speed_km_per_s": 3.4, "median_lifetime_ps": 30, "percent_of_heat_capacity_that_carries_half_the_heat": 4.2}, "frequency_below_which_heat_is_carried_cm-1": {"50%": 150, "90%": 251}, "percent_of_heat_by_frequency_cm-1": {"0 to 100": 24, "100 to 150": 26, "150 to 200": 24, "200 to 250": 17, "250 to 300": 7, "over 300": 3}, "percent_of_heat_by_branch": {"1": 18, "2": 20, "3": 21, "4": 7, "5": 7, "6": 3, "7 to 36": 24}, "modes_that_carry_the_most_heat": [{"branch": 3, "at": "q = (0, 1/9, 0)", "equivalent_wavevectors": 2, "frequency_cm-1": 55, "speed_km_per_s": 8.4, "lifetime_ps": 92, "percent_of_heat": 1.5}, {"branch": 3, "at": "q = (0, 1/9, 1/9)", "equivalent_wavevectors": 4, "frequency_cm-1": 84, "speed_km_per_s": 8.2, "lifetime_ps": 46, "percent_of_heat": 1.4}, {"branch": 3, "at": "q = (1/11, 1/9, 1/9)", "equivalent_wavevectors": 8, "frequency_cm-1": 100, "speed_km_per_s": 7.8, "lifetime_ps": 29, "percent_of_heat": 1.4}, {"branch": 3, "at": "q = (1/11, 0, 0)", "equivalent_wavevectors": 2, "frequency_cm-1": 58, "speed_km_per_s": 8.5, "lifetime_ps": 75, "percent_of_heat": 1.4}, {"branch": 3, "at": "q = (1/11, 1/9, 0)", "equivalent_wavevectors": 4, "frequency_cm-1": 81, "speed_km_per_s": 8.3, "lifetime_ps": 36, "percent_of_heat": 1.1}, {"branch": 3, "at": "q = (1/11, 0, 1/9)", "equivalent_wavevectors": 4, "frequency_cm-1": 82, "speed_km_per_s": 7.8, "lifetime_ps": 36, "percent_of_heat": 1.0}, {"branch": 3, "at": "q = (1/11, 2/9, 1/9)", "equivalent_wavevectors": 8, "frequency_cm-1": 134, "speed_km_per_s": 7.0, "lifetime_ps": 28, "percent_of_heat": 0.9}, {"branch": 3, "at": "q = (2/11, 1/9, 1/9)", "equivalent_wavevectors": 8, "frequency_cm-1": 134, "speed_km_per_s": 6.8, "lifetime_ps": 30, "percent_of_heat": 0.9}], "heat_capacity_weighted_anharmonic_linewidth_percent_of_frequency": 0.17, "cubic_forces_at_classical_thermal_displacements_percent_of_harmonic": 12, "four_phonon_percent_of_heat_carrying_phonons_scattering": 7, "tunnelling_percent_of_conductivity": 0}, "ground_state": {"method": "r²SCAN", "program": "dft", "energy_above_hull_meV_per_atom": 9, "magnetic_order": "none"}, "notes_on_the_results": {"notes": ["Its phonons live so long that scattering by electrons, which is left out, may well dominate. So the conductivity may be several times too high, and fall too fast with temperature.", "The conductivity would be 9% higher without four-phonon scattering, and 1% lower in the relaxation-time approximation.", "Our own correction for the longest sound waves, which phono3py's mesh samples poorly, gives 7% of the conductivity.", "By the fitted force constants, the lowest optical mode at Γ is 172 cm⁻¹, with 98% of its kinetic energy on V; and the lowest mode of the waves that double the cell, at q = (0, 1/2, 0), is 122 cm⁻¹, with 94% of its kinetic energy on V.", "A separate calculation of its harmonic spectrum, by frozen waves, found no imaginary mode at its own wavevectors.", "The remaining notes are on the crystal's structure and ground state.", "The crystal lies 9 meV per atom above another structure of this formula, one built by analogy with a form of Nb₂C, in space group Pnma."]}, "run_times": {"this_property": ["Drawing of randomly displaced supercells: 2 s on 4 vCPUs (AMD EPYC).", "r²SCAN single point, 122 runs: from 17 s (36 atoms, 48 k-points) to 1.8 min (60 atoms, 80 k-points) on 16 vCPUs (AMD EPYC), summing to 82 min.", "phono3py and FourPhonon, phonon Boltzmann transport with three-phonon scattering and randomly sampled four-phonon processes, after a fit of force constants to given forces (12 atoms, 891 three-phonon q-points): 4.5 min on 16 vCPUs (AMD EPYC).", "Together these used 23 vCPU-hours."]}}